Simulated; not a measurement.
{"formula": "BaAl2Sb2O7", "space_group": "R32", "property": "point defect", "of": {"defect": "K on Ba's site"}, "method": {"name": "r²SCAN supercell at one k-point, searched from several starting structures in PBEsol, corrected for its size, and set against HSE06's band edges", "program": "VASP 6.6.1, with our DFT code for the band edges and the permittivity, and pydefect 0.10.1 for the correction", "known_error": "Twenty-four acceptors' levels were 0.26 eV from measured ones on average, and mostly too deep, and localised holes were up to 0.8 eV too deep; formation energies were 0.5 eV off for Schottky and Frenkel pairs, nearly all in halides, and a like calculation of neutral oxygen vacancies was 0.8 eV off."}, "notes": ["Charges from +1 to −1 were calculated, in a supercell of 48 atoms whose images lie 10.2 Å apart. There, at one mean-value k-point, away from Γ, VASP relaxed ten defect structures with PBEsol, and then, with r²SCAN, the best at each charge that the defect held. A relaxation stops, often at its first step in the second functional, once it is predicted to gain under 4 meV more in the first or 8 meV in the second, and that gain is counted. One that runs out of steps may have up to 50 meV left. The size correction (after Kumagai and Oba) uses a static permittivity of 6.3 to 9.1 by axis.", "The remaining notes are on the crystal's structure and ground state.", "The gap in r²SCAN is typically 20 to 30% too narrow, by our tests."], "caution": "Some of these results are doubtful; see the notes after them.", "values": {"host_band_gap_eV": 4.44, "stable_charges": [0, -1], "further_charges_may_be_stable": true, "transition_levels": [{"charges": "0/-1", "above_valence_band_eV": 1.2, "below_conduction_band_eV": 3.25, "kind": "hole localised at the defect"}], "formation_energy_with_fermi_level_at_valence_band_top_eV": {"0": 2.37, "-1": 3.56}, "formation_energy_with_fermi_level_in_mid_gap_eV": 1.34, "growth_for_these_energies": {"favours_the_defect": "most", "chemical_potentials_from_elements_at_0_K_eV": {"K": -1.98, "Ba": -4.16}, "in_equilibrium_with": ["elemental Sb", "solid BaAl₂O₄ from the Materials Project", "solid Ba₂Sb₂O₅ from the Materials Project", "solid BaAl₄Sb₂O₁₂ from the Materials Project", "solid K₂Al₂Sb₂O₇ from the Materials Project"]}, "unpaired_electrons": {"0": 1, "-1": 0}}, "structure": {"cell": {"a": 5.461, "c": 24.014}, "sites": [["Ba", "3a", 0, 0, 0], ["Al", "6c", 0, 0, 0.4286], ["Sb", "6c", 0, 0, 0.2205], ["O", "3b", 0, 0, 0.5], ["O", "18f", -0.0001, 0.5899, 0.0691]], "relaxed_in": "r²SCAN", "starting_structure": "a calculated one from the Materials Project"}, "ground_state": {"method": "r²SCAN", "program": "our DFT code", "energy_above_hull_meV_per_atom": 2, "magnetic_order": "none"}, "notes_on_the_results": {"notes": ["Aligned by the mean electrostatic potential, HSE06's valence-band top lies 0.46 eV below r²SCAN's, and its conduction-band bottom 0.22 eV above r²SCAN's, whose gap is 3.76 eV with the supercell's settings. These values leave out spin–orbit coupling, which hardly changes the ground state's gap. Unless it is said below, a deep level stays put while those edges move, so its depth changes by that edge's shift.", "At the level (0/−1) the hole is localised on and around one Sb (one with 3 O neighbours). Its energy is taken from the orbital that it empties, in the distorted cell with that orbital filled, since r²SCAN would spread it out, and moves with the valence-band top from r²SCAN to HSE06. In our tests holes that spread this far over their neighbours came out 0.2 to 0.3 eV too deep in a cell of the usual size. It isn't known whether the defect can turn positive, since no starting structure put a second hole into the first one's distortion.", "At a charge of −1, it has 6 O at 2.84 Å, where Ba had 6 O at 2.79 Å. At a charge of 0 the defect has the localised hole. 33% of its orbital is on one Sb, with 52% in all on three O nearby. The Sb's 3 bonds to O, of 1.95 Å, shorten by 0.05 Å. The Sb moves 0.18 Å relative to those neighbours.", "These energies put the crystal 2 meV per atom above its competing phases of other formulas, which is within the functional's error, so it is taken as level with them, which narrows the chemical potentials' range or fixes them.", "The following capture's numbers are only for information, and aren't settled, since the carrier is loosely trapped, and in GaN such a one's emission came out 0.8 eV too low. At a charge of 0 the defect can capture an electron from the conduction-band bottom, which frees 3.25 eV. The atoms then move, by 6.3 amu^½ Å in mass-weighted distance, and give 0.95 eV to phonons, so the emission peaks at 2.30 eV. Of that relaxation, 0.35 eV is the correction for the cell's size, mostly for the ions' polarisation beyond it. The motion and its forces are only those within the cell. By the forces that set off that motion, the phonons' mean energy is 60 meV, and so the Huang–Rhys factor is 16. That makes the band 0.56 eV wide at half its height in the cold, and 0.62 eV at 300 K. The two states' parabolas cross 1.4 eV up, which is the classical barrier to capture without light. Any error in HSE06's gap passes into these energies.", "At a charge of +1 at least one starting structure didn't settle, or rearranged the whole cell, and is left out.", "By this method a hole also traps itself in the perfect crystal, by 0.65 eV, so no more than the rest of its depth binds it to the defect.", "O₂ is taken as no richer than at 1000 K and 1 bar, and all else is at 0 K. With the Fermi level less than 0.88 eV below the conduction-band bottom its energy is below zero, so it would form until it had pushed the Fermi level back.", "Only the nearest neighbours are listed, so longer bonds may be left out. HSE06 often makes so wide a gap too narrow, by a few tenths of an eV or, in the widest, by over 2 eV, so levels may lie further from one edge or both than is given, and one just inside the true gap may be missed. The edges' error also passes into the formation energies of charged states, and of those with a shallow or localised carrier."]}, "run_times": {"this_property": ["Our DFT code, r²SCAN single point (12 atoms, 49 k-points): 8 s on 4 vCPUs (AMD EPYC).", "Our DFT code, HSE06 single point with band energies (12 atoms, 36 k-points, bands at 2 k-points): 34 s on 16 vCPUs (AMD EPYC).", "Our DFT code, r²SCAN single point with band energies (12 atoms, 108 k-points, bands at 4 k-points): 12 s on 4 vCPUs (AMD EPYC).", "Our DFT code, r²SCAN DFPT Γ-point phonons, permittivity and Born charges with their ground state (12 atoms, 49 k-points, further k-points of its own for the field's response): 14 s on 16 vCPUs (AMD EPYC).", "pydefect, finite-size charge corrections, 13 runs: 2 to 3 s each on 4 vCPUs, summing to 30 s.", "Its runs, timed or not, include those on the perfect crystal, and any on an element, but not those behind its hull of competing phases."]}}